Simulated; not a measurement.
{"formula": "RaGa2Po4", "space_group": "I422", "property": "band gap", "method": {"name": "HSE06, without phonons or spin–orbit coupling, but for the values that name the coupling", "program": "dft", "known_error": "We have no test against measurement on compounds of Po or At, and in our tests on 56 of Tl, Pb or Bi, HSE06 without spin–orbit coupling missed the measured gap by 0.5 eV on average, and was usually too wide."}, "notes": ["The change that spin–orbit coupling makes to the gap is from HSE06 made self-consistent with it.", "In our tests on 16 gaps under 4 eV, HSE06 with the coupling was 0.2 eV narrower than measured on average, and it can be 1 eV narrower in an ionic crystal.", "Coordinates of k are in the reciprocal axes of the conventional cell.", "The remaining notes are on the crystal's structure and ground state.", "Nearly all the compounds of Po and Ra from which the hull is built are copies of like elements' compounds, so a missing competing phase is likelier than usual."], "caution": "Some of these results are doubtful; see the notes after them.", "structure": {"cell": {"a": 8.86, "c": 6.893}, "sites": [["Ra", "2a", 0, 0, 0], ["Ga", "4c", 0, 0.5, 0], ["Po", "8j", 0.1701, 0.6701, 0.25]], "relaxed_in": "r²SCAN+rVV10", "starting_structure": "a guess, made by putting other elements into another crystal's structure, with its cell estimated from like compounds, by learned potentials and a fit to DFT's volumes"}, "values": {"band_gap_eV": 0.52, "gap_type": "indirect", "valence_top_at": "Γ", "conduction_bottom_at": "zone-boundary point k = (1, 0, 0)", "least_direct_gap_eV": 1.14, "least_direct_gap_at": "zone-boundary point k = (1, 0, 0)", "band_gap_with_spin_orbit_eV": 0.0}, "ground_state": {"method": "r²SCAN+rVV10", "program": "dft", "energy_above_hull_meV_per_atom": 6, "band_gap_eV": 0.24, "band_gap_with_spin_orbit_eV": 0.0, "magnetic_order": "none"}, "notes_on_the_results": {"notes": ["With the coupling, any gap is under 0.05 eV.", "The remaining notes are on the crystal's structure and ground state.", "The crystal lies 6 meV per atom above another structure of this formula, one built by analogy with a form of BaAl₂Te₄, in space group P4/nbm.", "Spin–orbit coupling takes the ground state's density of states at the Fermi level from 0.00 to 0.05 per eV per atom."]}, "run_times": {"this_property": ["HSE06 single point with band energies, 2 runs (7 atoms): 29 s (4×4×4 k-mesh, bands at 1 k-point) and 30 s (45 k-points, bands at 4 k-points) on 32 vCPUs (Intel Xeon).", "HSE06+SOC single point with band energies (7 atoms, 45 k-points, bands at 1 k-point): 3.5 min on 32 vCPUs (AMD EPYC).", "Together these used 2.4 vCPU-hours."]}}